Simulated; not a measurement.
{"fragment": "CH3C", "formula": "C2H3", "face": "ScSi(010)", "about": "Part of a network of reactions for the thermal atomic layer deposition of ScSi on itself. The slab was cut from the crystal at rev-vdW-DF2's lattice (a = 3.975, b = 9.870, c = 3.658 Å), and is 7.6 Å thick, with its lowest 50% of atoms held and Sc and Si outermost. In rev-vdW-DF2 it had the lowest surface energy of 26 endings of 9 low-index faces that aren't polar, each in its smallest cell, at chemical potentials midway between those of the film's equilibria with its two neighbouring solids. In rev-vdW-DF2's tests of this slab with Cl, CO and an adatom, a finer k-mesh than the energies' moved an energy of adsorption by up to 0.01 eV (0.6%), a wider cell (where the site was the same) by 0.007 eV (0.3%), and more held layers by 0.02 eV (1.1%), where the percentages are of those energies' mean size. Its low work function can bring the program's warning of density in the vacuum, but 7.5 Å more vacuum moved the energies of HN(CH₃)₂, CH₃ and Br by at most 0.001 eV (0.1% of their binding).", "method": "Plane-wave PAW DFT. rev-vdW-DF2 made the structures and vibrations, from starts that learned potentials proposed, and r²SCAN+rVV10, optB88-vdW and RPBE are single points on those structures. optB88-vdW is close kin to rev-vdW-DF2, so their agreement shows little, and RPBE has no dispersion, so it binds large fragments too weakly. A star marks what is adsorbed. Each fragment is alone in its cell on a clean face, where a film that grows is crowded and rough. Energies are electronic, with no zero-point energy unless they say so. The slab is Sc32Si32, with its lowest 32 atoms held, in a cell of 1.16 nm² by 25 Å, with a dipole correction. Its k-mesh is 2×2 shifted for structures and 3×3 for energies, which are extrapolated from a Gaussian smearing of 0.2 eV. Each energy had a search for lower electronic states. rev-vdW-DF2's also tested for a magnet, and the other methods have spin only where it found one. Free molecules and solids were relaxed in rev-vdW-DF2 too, in cells and meshes of their own, and each method has one cutoff for them and the slab. Atoms count as bonded within 1.22 times the sum of their covalent radii plus 0.1 Å, and hollows of different stacking aren't told apart. Wavenumbers are with the slab held still, so by the reduced mass the stretch of a bond to one of its atoms is too low, by up to about half where that atom is much the lighter.", "search": "The learned potential PET-MAD relaxed 40 starts, which were made by docking it at random sites. It then tried 16 changes to the lowest. Another learned potential relaxed 96 more starts. DFT relaxed 5 of the proposed structures.", "known_errors": ["Against 9 binding energies of H, O and small molecules on Ru, Rh and Ir, derived from measurements, the mean absolute error was 0.33 eV (29% of the mean size) in rev-vdW-DF2, 0.49 (43%) in r²SCAN+rVV10, 0.33 (29%) in optB88-vdW and 0.29 (25%) in RPBE. In rev-vdW-DF2, all of them were too strong. RPBE's error is mostly that of NH₃ and two alkanes, which it binds too weakly or not at all. In rev-vdW-DF2, 7 differences between them of over 0.2 eV (0.61 on average) were 25% off, and 100% had the right sign. So rev-vdW-DF2 missed our pass mark (0.2 eV and 25%, with differences under 50% off and 85% right in sign). Trends between faces are barely tested. No measured case had a halogen, a precursor or a large ligand, or was on Mo or a compound.", "A random 75 early fragments were searched again, about three times as hard and from another seed. In rev-vdW-DF2 that found a state over 0.1 eV lower (3% of a mean formation energy) in 6 of them, by at most 0.8 eV. The larger ones among them had had about 50 to 65 starts on PET-MAD, where later ones have 112."], "formation_energy_eV": {"reaction": "2 CH4(g) → CH3C* + 2.5 H2(g)", "rev-vdW-DF2": 1.96, "r²SCAN+rVV10": 2.2, "optB88-vdW": 1.92, "RPBE": 2.7, "range": "0.78 eV, 36% of their mean size (0.28 eV without RPBE)", "signs": "agree"}, "in_rev-vdW-DF2": {"bonded": "C to 2 Sc and 2 Si; C to 1 Sc; H to 1 Sc", "bonds_to_the_slab_Å": {"C1–Si(s)": [2.01, 2.01], "C1–Sc(s)": [2.22, 2.23], "C2–Sc(s)": [2.61], "H3–Sc(s)": [2.21]}, "own_bonds_Å": {"C1–C2": 1.51, "C2–H3": 1.15, "C2–H4": 1.1, "C2–H5": 1.1}, "bader_charge_e": -1.71, "bader_charges_e": {"C1": -1.58, "C2": -0.02, "H3": -0.12, "H4": 0.0, "H5": 0.0}, "work_function_eV": {"clean": 2.93, "with_it": 2.94}, "d_band_centre_of_the_bonded_atoms_when_clean_eV": 1.38, "largest_move_of_a_slab_atom_Å": 0.22, "wavenumbers_cm-1": "170 202 261 333 438 463 969 1005 1029 1363 1370 1472 2464 2911 2958", "poses_and_their_eV_above_it_on_the_structures_mesh": [["C to 2 Sc and 2 Si; C to 1 Sc; H to 1 Sc", 0.0], ["C to 2 Sc and 1 Si", 0.2], ["C to 2 Sc and 1 Si; C to 1 Sc; H to 1 Sc", 0.22]], "structure_Å": "C1 0.00 0.00 0.83; C2 -0.45 0.41 2.21; H3 -1.30 1.19 2.24; H4 -0.86 -0.43 2.80; H5 0.35 0.89 2.80; Si(s) 1.15 1.27 -0.23; Si(s) -1.17 -1.26 -0.23; Sc(s) -1.54 1.42 0.06; Sc(s) 1.53 -1.41 0.06"}, "run_times": ["a search for a fragment's poses with the learned potential PET-MAD (69 atoms): 165 s on 16 vCPUs (AMD EPYC).", "relaxations with a learned potential, and not DFT (69 atoms): 11 s on one shared H100.", "rev-vdW-DF2 relaxation of a slab, 6 runs (64 to 69 atoms): 66 to 182 s each on 16 vCPUs (AMD EPYC, Intel Xeon).", "rev-vdW-DF2 single point on a slab, with a search for lower electronic states, 3 runs (64 to 69 atoms): 26 to 341 s each on 16 vCPUs (AMD EPYC, Intel Xeon).", "r²SCAN+rVV10 single point on a slab, with a search for lower electronic states, 2 runs (64 to 69 atoms): 99 to 190 s each on 16 vCPUs (AMD EPYC, Intel Xeon).", "optB88-vdW single point on a slab, with a search for lower electronic states, 2 runs (64 to 69 atoms): 34 to 129 s each on 16 vCPUs (AMD EPYC, Intel Xeon).", "RPBE single point on a slab, with a search for lower electronic states, 2 runs (64 to 69 atoms): 38 to 48 s each on 16 vCPUs (Intel Xeon).", "rev-vdW-DF2 force constants of an adsorbate by finite differences in the DFT code (69 atoms): 486 s on 16 vCPUs (AMD EPYC)."]}